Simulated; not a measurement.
{"material": "amorphous Ti₄₈Ta₂₅Ge₂₀Nb₇ oxide", "nominal_atomic_percent": {"Ge": 6.33, "Nb": 2.22, "O": 68.35, "Ta": 7.91, "Ti": 15.19}, "how_its_cells_were_made": "The learned potential PET-MAD-S 1.6 cooled 6 melts of about 99 atoms (starting temperature 2700 to 4000 K) at 60 to 87 K/ps, with its pressure corrected to DFT's, to 45% of their starting temperature, and then to 300 K in a few ps. VASP, in r²SCAN+rVV10 without spin, then relaxed each glass's atoms and volume at 0 K. Springs kept the hot anions from pairing. So fast a quench leaves more disorder than a real glass has, and the composition may really crystallise or unmix.", "cell": "Number 5 of 6. One cell's values scatter about the glass's.", "atoms_in_the_cell": {"Ge": 6, "Nb": 2, "O": 67, "Ta": 8, "Ti": 15}, "structure": {"method": "A learned potential's quench, last relaxed in r²SCAN+rVV10 by our DFT code.", "cubic_cell_side_angstrom": 10.72, "positions_angstrom": {"Ge": [[6.13, 8.5, 0.82], [3.38, 5.15, 3.04], [9.83, 10.03, 5.83], [1.51, 3.86, 10.16], [1.52, 1.33, 5.88], [9.97, 7.8, 10.04]], "Nb": [[9.5, 0.45, 2.28], [9.35, 5.17, 3.91]], "O": [[2.84, 8.64, 2.87], [8.1, 6.55, 4.57], [0.3, 0.38, 5.08], [5.93, 8.14, 9.86], [6.33, 0.9, 6.22], [9.99, 8.37, 5.31], [4.34, 4.48, 1.65], [1.96, 0.71, 7.48], [8.89, 9.13, 9.77], [7.36, 0.73, 8.65], [1.29, 2.63, 0.64], [9.98, 4.1, 2.5], [4.41, 3.75, 4.05], [6.26, 2.18, 3.98], [6.64, 8.64, 3.9], [5.87, 5.34, 10.64], [9.03, 2.17, 6.6], [9.22, 6.79, 7.11], [9.96, 10.37, 7.59], [4.19, 6.47, 3.92], [2.57, 9.99, 0.77], [6.89, 6.09, 8.13], [2.67, 6.23, 1.67], [9.68, 2.06, 9.19], [3.36, 7.63, 10.4], [5.12, 7.35, 1.75], [4.58, 2.04, 7.96], [0.58, 0.59, 2.05], [0.41, 5.09, 0.03], [9.29, 6.47, 2.41], [0.82, 5.45, 7.34], [2.98, 1.61, 5.04], [2.16, 6.75, 5.72], [8.93, 6.42, 10.31], [4.55, 8.34, 5.36], [7.07, 8.49, 6.68], [9.13, 4.48, 8.34], [3.18, 1.44, 10.26], [3.05, 4.73, 9.94], [1.3, 8.93, 6.65], [6.57, 3.26, 6.28], [3.51, 4.74, 6.37], [8.1, 4.19, 0.49], [4.95, 10.58, 9.81], [0.34, 7.9, 8.62], [7.7, 8.2, 1.45], [5.35, 9.87, 1.64], [1.2, 3.22, 8.59], [8.22, 3.85, 4.7], [5.9, 5.82, 5.7], [0.43, 8.05, 0.63], [4.91, 10.44, 4.22], [0.45, 0.01, 9.88], [8.68, 0.61, 0.61], [4.23, 7.22, 7.75], [5.83, 2.2, 0.82], [8.21, 10.54, 5.32], [0.81, 2.96, 6.09], [3.75, 1.33, 2.29], [10.69, 5.69, 5.07], [6.72, 4.67, 2.81], [6.75, 3.45, 9.05], [4.85, 9.89, 7.39], [1.97, 4.59, 3.89], [8.85, 1.63, 3.52], [9.32, 9.5, 3.02], [2.8, 9.56, 8.89]], "Ta": [[4.59, 8.46, 3.38], [6.13, 4.25, 4.62], [4.04, 5.9, 0.26], [0.31, 7.22, 6.65], [8.98, 0.31, 9.39], [5.98, 9.77, 5.83], [1.75, 4.7, 5.83], [7.85, 1.82, 5.21]], "Ti": [[4.67, 0.79, 0.71], [1.51, 0.8, 0.44], [4.01, 6.59, 6.05], [8.22, 8.01, 3.2], [2.19, 8.26, 1.09], [3.69, 0.67, 8.65], [4.41, 1.57, 3.9], [9.62, 5.16, 1.01], [7.68, 5.02, 9.31], [6.36, 2.2, 7.85], [6.31, 3.96, 1.16], [7.52, 6.76, 6.56], [4.47, 8.64, 8.83], [10.19, 3.14, 7.86], [1.12, 9.76, 8.21]]}}, "density": {"method": "The volume that VASP's r²SCAN+rVV10 gave after the learned potential's quench.", "known_error": "It was 4% from the measured density (root mean square) in 45 oxide glasses and dense films.", "g_per_cm3": 5.2}, "thermal_conductivity": {"method": "Calculated by the harmonic theory of Allen and Feldman, in r²SCAN+rVV10 without spin, by our plane-wave PAW DFT code. That relaxed the cell's atoms again at its volume, to 0.003 eV/Å, and found its force constants by perturbation theory, at 500 eV and Γ. They were interpolated to 4×4×4 wavevectors, with the long-ranged forces of the Born charges. A mode's diffusivity sums its couplings to the others by the heat flux, and we gave that sum's delta function a Gaussian's standard deviation of 1.2 meV, which is four spacings of the lower half of the modes. The modes have Bose–Einstein statistics, and the structure is frozen at every temperature. Anharmonicity, the long free paths of sound waves, any electrons' heat and a film's interfaces are left out.", "known_error": "It usually reads low, and it failed its check on films. For about 55 bulk oxide glasses at room temperature, it gave a median 0.8 of the measured value, and 0.65 to 1.1 for eight in ten. About a quarter of those were measured as diffusivities, which we multiplied by our own heat capacities. For 19 oxide and nitride films the median was 0.8 too, but that range was 0.5 to 1.6, and it predicted the changes between one laboratory's films no better than assuming none. In–Zn and In–Ga–Zn oxides read 0.45 to 0.75, and no oxide of Hf or Zr could be checked. Other temperatures are nearly unchecked, and the cold values can be much lower still, as Si₃N₄'s was at 100 K.", "at_300_k_w_per_m_k": 0.808, "along_x_y_and_z_at_300_k_w_per_m_k": [0.76, 0.819, 0.844], "by_temperature_w_per_m_k": {"100 K": 0.377, "150 K": 0.534, "200 K": 0.652, "250 K": 0.741, "300 K": 0.808, "400 K": 0.896, "500 K": 0.947, "600 K": 0.979}}, "dielectric_response": {"method": "Perturbation theory in r²SCAN+rVV10 by our DFT code, on a shifted 2×2×2 mesh, with the ions' part from the harmonic modes at Γ. One soft mode can dominate that part in a cell.", "known_error": "These weren't themselves checked against measurements. In 356 oxide cells both constants were a median 2% above those of a method in VASP, whose static constant erred by about 25% against measured oxides. That one was 1.6 to 1.8 times too high for five of nine films with much La or Zr, and only 0.4 to 0.6 of the four highest measured constants, those of Nb₂O₅, SrTa₂O₆, LaLuO₃ and a bismuth borate.", "electronic_dielectric_constant": 4.59, "static_dielectric_constant": 19.4, "mean_born_charges_e": {"Ge": 3.98, "Nb": 5.42, "O": -2.42, "Ta": 6.16, "Ti": 5.22}}, "run_times": ["r²SCAN+rVV10 relaxation, perturbation theory with a field and Allen–Feldman sums in our DFT code (98 atoms): 576 s on 16 vCPUs (AMD EPYC)."]}